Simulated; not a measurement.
{"formula": "WMo3Se8", "space_group": "P-6m2", "property": "spin–orbit splittings at the band edges", "method": {"name": "r²SCAN with spin–orbit coupling", "program": "dft", "known_error": "In our tests on 11 semiconductors with no atom heavier than tellurium, r²SCAN's split-off energies were typically 5% under the measured ones (in Carrier and Wei, arXiv:cond-mat/0403409), while its gaps are usually too narrow, and its spin splittings have had only one test against measurement (Sakano et al., arXiv:1205.3005)."}, "notes": ["The bands, and so the gap, were made self-consistent with spin–orbit coupling, with no atom moved.", "Coordinates of k are in the reciprocal axes of the conventional cell."], "caution": "The crystal's structure or ground state is in some doubt; see the notes after the results.", "values": {"r²SCAN_gap_without_the_coupling_eV": 1.0, "r²SCAN_gap_with_the_coupling_eV": 0.96, "valence_top_at": "Γ", "conduction_bottom_at": "near k = (0.19, 0.18, 0)", "valence_spin_splitting_meV": 0, "valence_spin_splitting_coefficient_α_eV_Å": "under 0.05", "conduction_spin_splitting_meV": 17}, "structure": {"cell": {"a": 3.304, "c": 26.215}, "sites": [["W", "1a", 0, 0, 0], ["Mo", "1b", 0, 0, 0.5], ["Mo", "2h", "1/3", "2/3", 0.2502], ["Se", "2g", 0, 0, 0.187], ["Se", "2g", 0, 0, 0.3135], ["Se", "2h", "1/3", "2/3", 0.0635], ["Se", "2h", "1/3", "2/3", 0.4368]], "relaxed_in": "r²SCAN+rVV10", "starting_structure": "an ordered model of a disordered alloy, made by putting other elements into a structure from the Materials Project or the Crystallography Open Database and relaxing it with the learned potential PET-OMat"}, "ground_state": {"method": "r²SCAN+rVV10", "program": "dft", "energy_above_hull_meV_per_atom": 0, "magnetic_order": "none"}, "notes_on_the_results": {"notes": ["Without the coupling, the valence edge at Γ has three levels within 267 meV. With it, the second pair of levels there lies 214 meV lower than the first, and the third 292 meV lower. The closest fit to one threefold level has a split-off energy of 96 meV, with the reverse of the coupling's sign in p orbitals. That doesn't count as a value, since unrelated levels can fit an energy so far under their spread by chance.", "Without the coupling, the conduction edge isn't a threefold level that lies clear of the other bands, so it gets no split-off energy.", "Spins at the valence edge: the band's two branches lie within 1 meV of each other. Near Γ they have no splitting that is linear in k, or one with a coefficient under 0.05 eV Å.", "Spins at the conduction edge: the band's two branches lie 17 meV apart, with their spins along [0 0 1]. The edge is a valley away from the k-points at which time reversal makes them meet, so it has no linear coefficient.", "The remaining notes are on the crystal's structure and ground state.", "At its size, the gap in r²SCAN+rVV10 is typically 20 to 40% too narrow, by our tests, and can be under half the real one."]}, "run_times": {"this_property": ["r²SCAN single point, 2 runs (12 atoms): 9 s (49 k-points) and 25 s (242 k-points) on 4 vCPUs (AMD EPYC).", "r²SCAN single point with band energies, 2 runs (12 atoms, 49 k-points): 15 s (bands at 18 k-points) and 27 s (bands at 47 k-points) on 4 vCPUs (AMD EPYC).", "r²SCAN+SOC single point with band energies (12 atoms, 49 k-points, with a search for the band edges over many further k-points): 31 s on 16 vCPUs (AMD EPYC).", "Together these used 13 vCPU-minutes."]}}